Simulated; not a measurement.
{"formula": "Gd2SiO4Te", "space_group": "Pbcm", "property": "band gap", "method": {"name": "HSE06, without phonons or spin–orbit coupling, but for the values that name the coupling", "program": "dft", "known_error": "In our tests on 150 semiconductors to which it gave 1 to 4 eV, HSE06 missed the measured gap by 0.3 eV on average, and was up to about 1 eV too narrow in ionic ones."}, "notes": ["That is with the moments along c, and is only an estimate, since a magnet's band edges may be other states in the two methods.", "The remaining notes are on the crystal's structure and ground state.", "r²SCAN can choose the wrong magnetic order, or give one to a crystal that really has none."], "caution": "The crystal's structure or ground state is in some doubt; see the notes after the results.", "values": {"band_gap_eV": 2.82, "gap_type": "direct", "valence_top_at": "Γ", "conduction_bottom_at": "Γ", "least_direct_gap_eV": 2.82, "band_gap_with_spin_orbit_eV": 2.58}, "structure": {"cell": {"a": 6.189, "b": 7.077, "c": 11.11}, "sites": [["Gd", "4c", 0.1109, 0.25, 0], ["Gd", "4d", 0.3889, 0.5345, 0.25], ["Si", "4c", 0.6127, 0.25, 0], ["O", "8e", 0.2296, 0.5736, 0.034], ["O", "8e", 0.4483, 0.2342, 0.6164], ["Te", "4d", 0.0943, 0.911, 0.25]], "relaxed_in": "r²SCAN", "starting_structure": "a measured one from the Crystallography Open Database"}, "ground_state": {"method": "r²SCAN", "program": "dft", "energy_above_hull_meV_per_atom": 0, "band_gap_eV": 1.73, "band_gap_with_spin_orbit_eV": 1.49, "magnetic_order": "antiferromagnetic"}, "notes_on_the_results": {"notes": ["The gap with spin–orbit coupling is HSE06's, less the 0.24 eV that the coupling takes from the gap in r²SCAN on this structure.", "The remaining notes are on the crystal's structure and ground state.", "The ground state's band edges weren't searched for again with spin–orbit coupling, so its gap with that may be too wide."]}, "run_times": {"this_property": ["HSE06 single point with band energies (32 atoms, 18 k-points, bands at 7 k-points, spin-polarised): 85 s on 32 vCPUs (AMD EPYC)."]}}